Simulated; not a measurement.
{"material": "amorphous SiO₂/largely crystalline HfO₂ with an oxide layer of 75% Th and 25% B", "family": "dipole layers between amorphous silica and largely crystalline hafnia", "design": {"dopant": "B", "codopant": "Th", "share": 75}, "added_cations_1e14_per_cm2": {"B": 1.81, "Th": 5.44}, "method": "Learned potentials made this structure. NEP89 quenched the two films, and PET-MAD relaxed them, and then, with every mass set to 25 u, melted the middle of the stack at 5000 K, held it at 3200 K for 4.5 ps, cooled it to 1400 K in 9 ps and then to 100 K, and relaxed it. r²SCAN at 500 eV (PAW, Γ point, dipole correction) then relaxed it for up to 12 steps, towards 0.12 eV/Å. Atoms tagged 0 stayed where the potentials put them, and those tagged 2 moved as one body. The undoped stacks' and crystalline oxides' values were calculated beforehand in the DFT code, with the same PAW files. A threshold shift is the vacuum step of a blank, which is the same stack with a layer of HfO₂, less this stack's.", "check_against_measurements": "This method missed its check: for six elements, differences between mean shifts were 0.32 V off, where 0.25 was allowed and predicting no change gives 0.44. That supports a large change's direction, and not its size. The other quantities are unchecked. No measured shift was compared for B. No measured shift was compared for Th.", "limits": "There is no silicon channel, gate metal or fixed charge, and the layer was put at the interface by hand. The potentials have no explicit long-range electrostatics. PET-MAD's energies favour large dipoles more than r²SCAN's do, so it probably exaggerates differences between layers. The slab's free faces can set its gap. The melt's height is fixed by an assumed volume for each oxide, which the added thickness mostly repeats.", "note": "This is one small glass. Its step scatters from glass to glass by 0.6 to 1.2 V, depending on the layer, so only the mean of many is a prediction. A state's shares are as the DFT code divides it among the atoms, and another division would give other shares.", "zero_of_the_shifts": "The blank only adds HfO₂ to HfO₂, which should shift nothing, yet its vacuum step lies 0.26 ± 0.05 V from that of the stack with no layer, for an unknown cause. So the zero of these shifts is unsure by about that much, and those from the blank were mostly more negative than the measured ones.", "threshold_shift_of_all_cells_V": {"mean": -0.376, "standard_error": 0.064, "cells": 128, "mean_from_the_stack_with_no_layer": -0.111}, "r2SCAN": {"vacuum_step_hafnia_less_silica_eV": -1.669, "slab_gap_eV": 4.299, "highest_filled_state_shares": {"O": 0.95, "Si": 0.03, "Hf": 0.0, "Th": 0.01, "B": 0.0}, "lowest_empty_state_shares": {"O": 0.41, "Si": 0.0, "Hf": 0.54, "Th": 0.04, "B": 0.0}, "threshold_shift_V": -0.185, "largest_force_left_eV_per_angstrom": 0.055, "dopants": {"B": {"effective_coordination_number": 2.97, "oxygen_bond_angstrom": 1.374, "share_of_its_oxygens_on_Si": 0.17, "share_of_its_oxygens_on_Hf": 0.17}, "Th": {"effective_coordination_number": 5.61, "oxygen_bond_angstrom": 2.344, "share_of_its_oxygens_on_Si": 0.58, "share_of_its_oxygens_on_Hf": 0.45}}, "Si_O_Si_bridges": 38, "oxygens_on_one_Si": 20, "O_O_bonds": 0}, "structure_from_the_learned_potentials": {"cell_angstrom": [10.5, 10.5, 30.0], "elements": "O O O O O O O O O O Si O O Si O Si O Si Si Si O O Si O Si Si O O O O O O O O O Si Si Si Si O O O O Si Si Si Si O O O O O O Si O Si Si Si O Si Si O O O Si O O O O O O O Hf O O Hf O O O Hf Hf O Hf O Hf Hf Hf Hf O Hf O O Hf O O O Hf Hf Hf O O O O O O O O O O O O Hf Hf O Hf Hf O O O Hf O O Hf O O O O O Hf O O O O O O Hf O O Hf O O O O Hf O O O O O O O O Th O Th Th O Th Th B O O Th O O B O", "tags": "00000010100110011001011100111000000101111111001101010010101110101011111111121122221111221121212211222221111222121122121111112121212212212211222211111111111111111111111", "positions_angstrom": [[5.554, 1.892, 6.474], [6.562, 4.452, 5.966], [10.26, 9.547, 7.912], [0.335, 1.472, 9.03], [4.855, 10.169, 7.839], [3.696, 0.195, 5.498], [6.118, 2.08, 17.243], [0.95, 10.071, 5.585], [5.756, 3.397, 15.304], [6.982, 8.707, 7.94], [5.445, 3.518, 6.768], [4.063, 1.784, 16.046], [2.79, 0.38, 12.248], [2.313, 3.588, 6.402], [0.058, 5.784, 8.177], [3.514, 7.657, 9.952], [5.644, 2.88, 11.433], [0.138, 5.9, 6.563], [1.889, 1.726, 8.634], [2.858, 1.615, 17.189], [4.656, 7.613, 8.744], [2.075, 7.043, 9.512], [9.617, 9.713, 14.574], [7.846, 3.821, 10.201], [2.177, 0.62, 5.958], [10.296, 10.442, 9.24], [5.207, 5.116, 12.76], [7.927, 2.154, 12.582], [7.228, 1.324, 10.134], [8.821, 9.131, 5.881], [3.919, 3.954, 6.31], [5.776, 3.847, 8.358], [0.394, 7.495, 6.213], [2.238, 0.575, 7.566], [6.264, 9.827, 5.698], [2.447, 10.483, 10.73], [7.304, 8.705, 6.326], [1.236, 4.629, 12.053], [0.668, 6.179, 9.654], [9.378, 8.351, 13.752], [8.907, 10.021, 9.951], [6.085, 5.644, 10.18], [3.378, 9.246, 10.248], [2.13, 6.98, 14.045], [7.601, 5.665, 6.408], [6.919, 4.729, 9.162], [7.447, 10.29, 10.567], [8.262, 0.262, 14.535], [7.612, 5.646, 8.031], [4.201, 6.99, 11.267], [9.173, 5.46, 5.962], [1.798, 2.194, 14.499], [2.057, 3.175, 7.95], [10.387, 9.056, 6.369], [0.936, 9.98, 10.353], [5.102, 0.3, 6.354], [5.587, 6.18, 11.625], [5.566, 8.991, 8.704], [5.728, 1.122, 13.715], [7.206, 0.731, 13.318], [7.161, 2.612, 11.089], [7.103, 7.134, 5.871], [1.504, 6.079, 12.838], [1.957, 2.213, 5.536], [4.673, 7.711, 15.375], [1.336, 4.87, 6.052], [6.158, 9.42, 10.142], [8.656, 2.739, 16.241], [10.231, 4.235, 12.645], [1.119, 4.833, 10.451], [2.78, 1.379, 9.926], [1.907, 8.521, 13.698], [5.348, 3.0, 19.123], [2.245, 4.384, 19.337], [8.332, 6.782, 20.433], [1.315, 7.243, 22.97], [6.236, 6.948, 18.693], [4.871, 4.44, 20.474], [8.314, 5.878, 24.445], [10.065, 4.578, 24.074], [4.817, 1.994, 22.973], [4.817, 5.875, 24.442], [10.257, 6.315, 19.72], [6.16, 9.524, 18.548], [0.763, 3.014, 19.245], [7.927, 8.42, 18.791], [6.563, 9.827, 24.072], [6.567, 4.582, 24.072], [8.842, 5.764, 14.987], [6.266, 0.042, 20.4], [6.563, 8.355, 22.68], [1.323, 6.675, 15.434], [1.314, 1.993, 22.974], [1.336, 6.747, 20.833], [1.313, 8.683, 24.495], [8.313, 0.625, 24.449], [4.619, 8.148, 18.835], [0.258, 10.03, 17.96], [10.063, 9.829, 24.073], [3.066, 3.104, 22.688], [10.065, 3.105, 22.686], [8.312, 8.684, 24.492], [4.818, 3.435, 24.499], [9.953, 4.334, 19.743], [1.674, 10.046, 19.342], [4.852, 7.006, 20.8], [8.384, 6.76, 17.468], [4.811, 0.625, 24.444], [10.065, 8.354, 22.682], [3.065, 8.356, 22.682], [3.058, 4.139, 15.108], [8.314, 7.243, 22.967], [3.149, 5.693, 20.474], [1.495, 1.998, 20.784], [4.814, 7.243, 22.968], [3.066, 4.578, 24.075], [10.054, 8.317, 18.807], [1.315, 5.874, 24.443], [7.869, 9.448, 20.492], [6.509, 5.736, 20.318], [10.115, 1.465, 18.442], [10.138, 9.04, 16.035], [9.946, 6.895, 16.204], [1.979, 0.294, 16.779], [8.316, 3.436, 24.499], [3.667, 1.547, 18.62], [10.062, 5.826, 22.487], [7.082, 1.691, 19.534], [8.315, 1.992, 22.974], [4.813, 1.71, 20.818], [1.314, 3.432, 24.502], [3.057, 0.577, 22.488], [6.993, 4.316, 18.942], [3.065, 5.828, 22.488], [10.06, 0.576, 22.489], [2.978, 0.583, 20.373], [4.814, 8.683, 24.496], [6.562, 0.577, 22.488], [8.123, 1.543, 17.76], [4.378, 9.605, 20.308], [1.312, 0.624, 24.447], [6.566, 5.827, 22.485], [6.567, 3.105, 22.685], [3.063, 9.83, 24.073], [10.029, 6.83, 10.629], [2.41, 3.612, 12.337], [4.667, 4.347, 17.659], [6.023, 6.826, 15.577], [4.061, 7.879, 16.889], [6.929, 6.935, 12.196], [8.56, 10.136, 17.678], [0.697, 4.056, 15.343], [6.89, 5.154, 16.62], [0.212, 0.316, 14.175], [2.779, 10.4, 14.348], [2.636, 5.346, 17.06], [0.441, 5.982, 17.766], [8.993, 6.529, 12.581], [9.903, 2.6, 14.344], [1.888, 3.47, 14.986], [3.093, 6.809, 18.85], [1.856, 2.873, 17.39], [4.411, 3.157, 13.213], [4.612, 9.146, 14.686], [3.655, 6.7, 14.552], [5.33, 2.444, 16.162], [7.471, 10.112, 12.178]]}, "structure_after_r2SCAN": {"cell_angstrom": [10.5, 10.5, 30.0], "elements": "O O O O O O O O O O Si O O Si O Si O Si Si Si O O Si O Si Si O O O O O O O O O Si Si Si Si O O O O Si Si Si Si O O O O O O Si O Si Si Si O Si Si O O O Si O O O O O O O Hf O O Hf O O O Hf Hf O Hf O Hf Hf Hf Hf O Hf O O Hf O O O Hf Hf Hf O O O O O O O O O O O O Hf Hf O Hf Hf O O O Hf O O Hf O O O O O Hf O O O O O O Hf O O Hf O O O O Hf O O O O O O O O Th O Th Th O Th Th B O O Th O O B O", "tags": "00000010100110011001011100111000000101111111001101010010101110101011111111121122221111221121212211222221111222121122121111112121212212212211222211111111111111111111111", "positions_angstrom": [[5.554, 1.892, 6.474], [6.562, 4.452, 5.966], [10.26, 9.547, 7.912], [0.335, 1.472, 9.03], [4.855, 10.169, 7.839], [3.696, 0.195, 5.498], [5.902, 2.2, 17.157], [0.95, 10.071, 5.585], [5.582, 3.481, 15.205], [6.982, 8.707, 7.94], [5.445, 3.518, 6.768], [3.867, 1.882, 15.94], [2.76, 0.49, 12.222], [2.313, 3.588, 6.402], [0.058, 5.784, 8.177], [3.501, 7.672, 9.939], [5.592, 2.949, 11.314], [0.138, 5.9, 6.563], [1.889, 1.726, 8.634], [2.644, 1.754, 17.071], [4.656, 7.613, 8.744], [2.055, 7.081, 9.496], [9.454, 9.802, 14.569], [7.86, 3.826, 10.182], [2.177, 0.62, 5.958], [10.296, 10.442, 9.24], [5.296, 5.168, 12.761], [7.835, 2.2, 12.556], [7.2, 1.336, 10.104], [8.821, 9.131, 5.881], [3.919, 3.954, 6.31], [5.776, 3.847, 8.358], [0.394, 7.495, 6.213], [2.238, 0.575, 7.566], [6.264, 9.827, 5.698], [2.45, 10.502, 10.72], [7.304, 8.705, 6.326], [1.138, 4.661, 11.973], [0.652, 6.222, 9.626], [9.224, 8.322, 13.938], [8.904, 10.041, 9.962], [6.114, 5.669, 10.179], [3.383, 9.255, 10.276], [1.954, 7.107, 13.878], [7.601, 5.665, 6.408], [6.919, 4.729, 9.162], [7.434, 10.309, 10.551], [8.078, 0.296, 14.555], [7.612, 5.646, 8.031], [4.168, 6.975, 11.249], [9.173, 5.46, 5.962], [1.602, 2.294, 14.417], [2.057, 3.175, 7.95], [10.387, 9.056, 6.369], [0.939, 9.986, 10.353], [5.102, 0.3, 6.354], [5.592, 6.238, 11.603], [5.566, 8.991, 8.704], [5.625, 1.206, 13.642], [7.096, 0.781, 13.287], [7.111, 2.634, 11.037], [7.103, 7.134, 5.871], [1.35, 6.138, 12.719], [1.957, 2.213, 5.536], [4.482, 7.845, 15.243], [1.336, 4.87, 6.052], [6.157, 9.424, 10.14], [8.461, 2.887, 16.172], [10.121, 4.28, 12.54], [1.068, 4.849, 10.378], [2.803, 1.378, 9.899], [1.725, 8.62, 13.455], [5.115, 3.172, 19.002], [2.021, 4.536, 19.189], [8.088, 6.908, 20.283], [1.059, 7.402, 22.823], [5.992, 7.12, 18.543], [4.634, 4.613, 20.336], [8.059, 6.037, 24.299], [9.809, 4.737, 23.928], [4.562, 2.153, 22.826], [4.562, 6.034, 24.295], [10.024, 6.493, 19.541], [5.911, 9.704, 18.401], [0.542, 3.174, 19.102], [7.677, 8.586, 18.637], [6.307, 9.986, 23.925], [6.312, 4.741, 23.926], [8.644, 5.755, 14.866], [6.024, 0.198, 20.255], [6.308, 8.513, 22.533], [1.11, 6.843, 15.25], [1.058, 2.151, 22.827], [1.093, 6.897, 20.681], [1.058, 8.842, 24.348], [8.057, 0.784, 24.303], [4.374, 8.314, 18.698], [0.034, 10.17, 17.905], [9.807, 9.988, 23.926], [2.81, 3.263, 22.542], [9.81, 3.263, 22.54], [8.056, 8.843, 24.345], [4.563, 3.594, 24.352], [9.725, 4.501, 19.53], [1.488, 10.153, 19.239], [4.602, 7.179, 20.658], [8.17, 6.975, 17.269], [4.556, 0.784, 24.298], [9.809, 8.513, 22.536], [2.809, 8.514, 22.536], [2.928, 4.228, 14.976], [8.059, 7.401, 22.821], [2.9, 5.854, 20.322], [1.249, 2.156, 20.647], [4.558, 7.402, 22.821], [2.81, 4.737, 23.928], [9.787, 8.499, 18.781], [1.06, 6.033, 24.296], [7.595, 9.573, 20.365], [6.266, 5.915, 20.159], [9.89, 1.599, 18.356], [10.05, 9.225, 16.026], [9.716, 7.05, 15.982], [1.769, 0.429, 16.689], [8.06, 3.594, 24.353], [3.442, 1.7, 18.502], [9.806, 5.985, 22.34], [6.869, 1.863, 19.448], [8.059, 2.151, 22.828], [4.57, 1.881, 20.692], [1.059, 3.591, 24.356], [2.802, 0.736, 22.342], [6.761, 4.486, 18.79], [2.809, 5.986, 22.342], [9.805, 0.735, 22.343], [2.75, 0.742, 20.245], [4.559, 8.842, 24.349], [6.306, 0.736, 22.342], [7.907, 1.683, 17.68], [4.148, 9.768, 20.189], [1.056, 0.783, 24.3], [6.311, 5.986, 22.338], [6.312, 3.264, 22.539], [2.808, 9.989, 23.926], [9.999, 6.881, 10.577], [2.331, 3.682, 12.281], [4.433, 4.478, 17.508], [5.817, 6.955, 15.458], [3.831, 8.026, 16.74], [6.892, 7.086, 12.122], [8.325, 10.284, 17.55], [0.583, 4.224, 15.227], [6.71, 5.269, 16.471], [0.007, 0.39, 14.04], [2.523, 10.482, 14.296], [2.422, 5.504, 16.882], [0.234, 6.216, 17.588], [8.936, 6.568, 12.498], [9.732, 2.735, 14.297], [1.751, 3.585, 14.858], [2.884, 6.945, 18.694], [1.631, 2.999, 17.258], [4.353, 3.225, 13.104], [4.418, 9.275, 14.55], [3.461, 6.816, 14.431], [5.131, 2.544, 16.069], [7.445, 10.164, 12.17]]}, "run_times": ["melt and quench of 2 cells with the learned potential PET-MAD, 64 runs (167 atoms): 2,367 to 5,486 s each on 4 vCPUs (AMD EPYC, Intel Xeon).", "r²SCAN relaxation, 128 runs (167 atoms): 151 to 1,305 s each on 16 vCPUs (AMD EPYC, Intel Xeon).", "HSE06 single point, 4 runs (167 atoms): 779 to 1,494 s each on 16 vCPUs (AMD EPYC, Intel Xeon)."]}